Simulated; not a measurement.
{"formula": "CoSbS", "space_group": "Pbca", "property": "doping limits", "method": {"name": "r²SCAN supercells of the charged native defects, at one k-point, corrected for their size, and set against HSE06's band edges", "program": "VASP 6.6.1, with our DFT code for the band edges and the permittivity, and pydefect 0.10.1 for the correction", "known_error": "Where two crystals' limits differed by 0.75 eV or more, the one with the lower value had reached the higher measured carrier density in 26 of 26 p-type pairs, mostly against three oxides, and 36 of 47 n-type ones, and in wide gaps the limits can be too hopeful by 0.7 eV or more."}, "notes": ["A limit is the Fermi level at which the first of these native defects costs nothing, and says nothing of whether a dopant dissolves or is shallow."], "caution": "The crystal's structure or ground state is in some doubt; see the notes after the results.", "structure": {"cell": {"a": 5.845, "b": 5.924, "c": 11.669}, "sites": [["Co", "8c", 0.0152, 0.1801, 0.1401], ["Sb", "8c", 0.1297, 0.1916, 0.9305], ["S", "8c", 0.1254, 0.5563, 0.1859]], "relaxed_in": "r²SCAN", "starting_structure": "a calculated one from the Materials Project"}, "values": {"host_band_gap_eV": 1.0, "p_type_limit_above_valence_band_eV": -0.34, "n_type_limit_below_conduction_band_eV": -0.38, "growth_for_these_limits": "the only one that competing phases leave"}, "ground_state": {"method": "r²SCAN", "program": "our DFT code", "energy_above_hull_meV_per_atom": 50, "magnetic_order": "none"}, "notes_on_the_results": {"notes": ["The limits are from vacancies of Co, Sb and S; interstitial Co, Sb and S; the antisites Co on Sb, Co on S, Sb on Co, Sb on S, S on Co and S on Sb. Net charges are in brackets, with any spin. The elements' usual charges are no guide here, so each is taken with its electrons paired at growing charges of both signs, up to one that is too great for it, and beyond 4 only as far as its ions' full charges lead. Unpaired electrons are tried where one of those states has a level for them. A listed state needn't be the defect's stable one anywhere in the gap, and at a high charge may include carriers that the host traps beside it. High spins are tried on an added Co atom, but seldom on those around a defect. A defect that rebuilds its bonds in a way that wasn't calculated may cost less, which would make a limit too hopeful. The supercell has 96 atoms, and its images lie 11.8 Å apart. There, at one mean-value k-point, away from Γ, VASP relaxed 192 defect structures with PBEsol, and then, with r²SCAN, each defect's best at each charge that it held. A relaxation stops, often at its first step in the second functional, once it is predicted to gain under 4 meV more in the first or 8 meV in the second, and that gain is counted. One that runs out of steps may have up to 50 meV left. The size correction (after Kumagai and Oba) uses a static permittivity of 25 to 29 by axis.", "Aligned by the mean electrostatic potential, HSE06's valence-band top lies 0.30 eV below r²SCAN's, and its conduction-band bottom 0.22 eV above r²SCAN's, whose gap is 0.48 eV with the supercell's settings. These values leave out spin–orbit coupling, which hardly changes the ground state's gap. HSE06 may make the gap of a non-magnetic compound of Co far too wide, as it does that of pyrite, FeS₂, by over 1 eV, and the limits then too deep. The chemical potentials are bounded by the crystal's competing phases, calculated in our DFT code with r²SCAN at 0 K. Any lower form of its own formula is ignored. These energies put the crystal 43 meV per atom above its competing phases of other formulas, so it is taken as level with them, which narrows the chemical potentials' range or fixes them.", "p-type limit: −0.34 eV, counted from the valence-band top into the gap, and so inside the band. Only with the Fermi level there would S on Sb (+) cost nothing. This is with chemical potentials, counted from the elements at 0 K, of −0.57 eV for Co, 0.00 eV for Sb and −0.52 eV for S, in equilibrium with elemental Sb, solid Co₃S₄ from the Materials Project and solid CoSb₃ from the Materials Project.", "In that growth, with the Fermi level at the valence-band top, the formation energies, in the order in which the donors would pin it, are 0.34 eV for S on Sb (+), 2.09 eV for Sb on Co (4+), 1.66 eV for Sb on Co (3+, spin 1/2), 1.33 eV for Sb on Co (2+), 1.47 eV for S on Co (2+, spin 1/2), 3.89 eV for interstitial Sb (5+), 3.38 eV for interstitial Sb (4+, spin 1/2), 2.97 eV for interstitial Co (3+), 2.09 eV for interstitial Co (2+, spin 3/2), 4.26 eV for interstitial S (4+), 4.62 eV for interstitial Sb (3+), 1.64 eV for S on Co (+), 3.72 eV for Co on Sb (2+), 3.77 eV for interstitial S (2+), 1.90 eV for the Co vacancy (+), 2.03 eV for the Sb vacancy (+, spin 2), 2.07 eV for interstitial Co (+, spin 1), 2.07 eV for Sb on Co (+, spin 1/2), 4.40 eV for interstitial Sb (2+, spin 1/2), 3.14 eV for Co on S (+, spin 1), 3.31 eV for Co on Sb (+, spin 3/2), 3.33 eV for interstitial S (+, spin 1/2) and 4.28 eV for interstitial Sb (+). Where a defect costs more at a greater charge, by these energies it never takes that charge with the Fermi level in the gap. S on Sb (+) has 3 Co at 2.28 to 2.42 Å and 1 S at 2.52 Å, where Sb had 3 Co at 2.50 to 2.54 Å and 1 S at 2.51 Å.", "n-type limit: −0.38 eV, counted from the conduction-band bottom into the gap, and so inside the band. Only with the Fermi level there would S on Sb (2−, spin 1/2) cost nothing. This is in the same growth.", "In that growth, with the Fermi level at the conduction-band bottom, the formation energies, in the order in which the acceptors would pin it, are 0.77 eV for S on Sb (2−, spin 1/2), 0.91 eV for the Sb vacancy (2−, spin 1/2), 1.38 eV for the Co vacancy (3−), 0.50 eV for Sb on S (−), 1.09 eV for the Co vacancy (2−, spin 1/2), 1.87 eV for the Sb vacancy (3−), 2.13 eV for Co on Sb (3−, spin 3/2), 3.35 eV for the S vacancy (4−), 2.54 eV for the S vacancy (3−, spin 1/2), 0.85 eV for S on Sb (−), 1.93 eV for Co on Sb (2−, spin 2), 2.08 eV for the S vacancy (2−, spin 1), 1.09 eV for the Co vacancy (−), 3.74 eV for Co on S (3−, spin 1), 1.37 eV for the Sb vacancy (−, spin 2), 3.12 eV for Co on S (2−, spin 5/2), 2.11 eV for the S vacancy (−, spin 1/2), 2.11 eV for Co on Sb (−, spin 3/2), 2.60 eV for interstitial Co (−), 3.02 eV for Co on S (−, spin 2) and 4.40 eV for interstitial Sb (−). Where a defect costs more at a greater charge, by these energies it never takes that charge with the Fermi level in the gap. S on Sb (2−, spin 1/2) has 3 Co at 2.37 to 2.41 Å, where Sb had 3 Co at 2.50 to 2.54 Å and 1 S at 2.51 Å (of which 1 S is now 2.99 Å away), and lies 0.4 Å off the site.", "The Co vacancy (3+), the Co vacancy (2+), the Sb vacancy (3+), the Sb vacancy (2+), the S vacancy (2+), the S vacancy (+), interstitial S (3+), Co on Sb (4+), Co on Sb (3+), Co on S (3+), Co on S (2+), Sb on S (+), S on Co (3+), S on Sb (3+) and S on Sb (2+) are left out, since each doesn't hold that charge here, and takes electrons from the valence band or from distant atoms. The Sb vacancy (5−), the Sb vacancy (4−), interstitial Co (3−), interstitial Co (2−), interstitial Sb (3−), interstitial Sb (2−), interstitial S (2−), interstitial S (−), Co on Sb (4−), Sb on Co (2−), Sb on Co (−), Sb on S (3−), Sb on S (2−), S on Co (−) and S on Sb (3−) are left out, since each doesn't hold that charge here, and gives electrons to the conduction band or to distant atoms. Whether a defect holds a charge was tested only in PBEsol or r²SCAN, so a state that is left out might be held with the Fermi level between r²SCAN's band edge and HSE06's. Both limits lie beyond r²SCAN's own band edges, so such a state could pin the Fermi level sooner. A hole or an electron in a wide orbital that is made of a band's own states is taken to move with that band's edge from r²SCAN to HSE06. The formation energies above include that change, which is 0.60 eV for the Co vacancy (+), 0.30 eV for the Sb vacancy (+, spin 2), 0.60 eV for interstitial Co (3+), 0.60 eV for interstitial Sb (3+), 0.60 eV for interstitial Sb (5+), 0.30 eV for interstitial Sb (2+, spin 1/2), 0.30 eV for interstitial Sb (4+, spin 1/2), 0.60 eV for interstitial S (2+), 0.60 eV for interstitial S (4+), 0.60 eV for Co on Sb (2+), 0.60 eV for Co on Sb (+, spin 3/2), 0.60 eV for Sb on Co (4+), 0.30 eV for Sb on Co (3+, spin 1/2), 0.22 eV for Sb on Co (+, spin 1/2), 0.45 eV for the Co vacancy (3−), 0.22 eV for the Co vacancy (2−, spin 1/2), 0.22 eV for the S vacancy (2−, spin 1), 0.89 eV for the S vacancy (4−), 0.45 eV for the S vacancy (3−, spin 1/2), 0.67 eV for Co on S (3−, spin 1) and 0.22 eV for Co on S (2−, spin 5/2).", "The remaining notes are on the crystal's structure and ground state.", "The crystal lies 50 meV per atom above another structure of this formula, a measured one (COD 9004094) in space group Pbca too but with its atoms arranged differently.", "In r²SCAN, a gap as narrow as this crystal's is often half the real one, or less."]}, "run_times": {"this_property": ["Our DFT code, r²SCAN single point (24 atoms, 24 k-points): 30 s on 4 vCPUs (Intel Xeon).", "Our DFT code, HSE06 single point with band energies (24 atoms, 75 k-points, bands at 8 k-points): 9.8 min on 32 vCPUs (Intel Xeon).", "Our DFT code, HSE06 single point (24 atoms, 75 k-points): 4.2 min on 32 vCPUs (Intel Xeon).", "Our DFT code, r²SCAN single point with band energies (24 atoms, 75 k-points, bands at 4 k-points): 44 s on 4 vCPUs (Intel Xeon).", "Our DFT code, r²SCAN DFPT Γ-point phonons, permittivity and Born charges with their ground state (24 atoms, 100 k-points, further k-points of its own for the field's response): 8.1 min on 16 vCPUs (Intel Xeon).", "pydefect, finite-size charge corrections, 258 runs: 1 to 5 s each on 4 vCPUs, summing to 11 min.", "Its runs, timed or not, include those on the perfect crystal, and any on an element, but not those behind its hull of competing phases."]}}